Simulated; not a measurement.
{"formula": "CaCuCrS3", "space_group": "P2_1/m", "property": "surface energy and band edges", "of": {"face": "(1 0 -1)", "termination": "Ca, with S at 1.19 Å beneath it as cut"}, "method": {"name": "r²SCAN on a slab, with HSE06 for the band edges that are marked so", "program": "dft", "known_error": "Magnets with a gap are untested, and on ten faces of other crystals ionisation energies were on average 0.8 eV too low in r²SCAN and 0.4 eV off in HSE06, and up to 1.7 and 1.1 too low."}, "notes": ["The slab was started in the crystal's magnetic order, and no other was tried at the face.", "The band edges are the crystal's own, and leave out the face's states in the gap.", "The moments are sizes, for each element's outermost atoms, however deep those lie. Each is within a sphere whose radius is about 0.4 of its atom's shortest bond, so a change in that bond at the face changes the value by that alone.", "The cut breaks 17.1 Ca–S (2.86 to 3.03 Å) bonds per nm², for the two new faces together.", "The slab's atoms weren't shaken in DFT, so any distortion that orders the orbitals at the face may have been missed. In our tests with a U on six faces whose ions have a choice of orbitals, shaking lowered two surface energies, by 12 and 23%.", "The slab is bare and stoichiometric. A learned potential (PET-OMat) chose its cut and starting positions, from which r²SCAN relaxed it, with its middle held. A reconstruction may have been missed.", "The remaining notes are on the crystal's structure and ground state.", "r²SCAN can choose the wrong magnetic order, or give one to a crystal that really has none."], "caution": "The crystal's structure or ground state is in some doubt; see the notes after the results.", "values": {"surface_energy_J_per_m2": 0.79, "ionisation_energy_eV": 2.68, "electron_affinity_eV": 1.98, "ionisation_energy_hse06_eV": 3.1, "electron_affinity_hse06_eV": 1.65, "gap_at_face_eV": 0.57, "empty_surface_states_below_conduction_bottom_eV": 0.13, "tensile_surface_stress_averaged_over_directions_N_per_m": -0.3, "outer_atoms_move_out_from_slab_middle_A": {"Ca": -0.46}, "moment_within_spheres_of_topmost_atoms_μB": {"Cr": 2.74}, "their_moment_within_spheres_in_the_crystal_μB": {"Cr": 2.76}}, "structure": {"cell": {"a": 7.368, "b": 3.668, "c": 8.228, "beta": 104.81}, "sites": [["Ca", "2e", 0.2023, 0.25, 0.2525], ["Cu", "2e", 0.0857, 0.25, 0.5904], ["Cr", "2e", 0.669, 0.25, 0.1559], ["S", "2e", 0.1151, 0.25, 0.8716], ["S", "2e", 0.554, 0.25, 0.8546], ["S", "2e", 0.7478, 0.25, 0.4676]], "relaxed_in": "r²SCAN", "starting_structure": "a calculated one from the Open Quantum Materials Database", "slab": {"atoms": 72, "thickness_A": 18.4, "surface_cell": {"a": 3.67, "b": 19.08, "gamma": 90.0}}}, "ground_state": {"method": "r²SCAN", "program": "dft", "energy_above_hull_meV_per_atom": 61, "magnetic_order": "antiferromagnetic"}, "notes_on_the_results": {"notes": ["The remaining notes are on the crystal's structure and ground state.", "Without a U, the gap in r²SCAN of a compound with moments on an open d shell can be several times too narrow."]}, "run_times": {"this_property": ["The learned potential PET-OMat, first guess at the structure, which DFT may not use (24 atoms): 9 s on 4 vCPUs (Intel Xeon).", "The learned potential PET-OMat, screening and relaxations of candidate slabs, 3 runs (at most 96 atoms): from 35 s (1 face) to 2.9 min (13 faces) on 16 vCPUs, summing to 5.0 min.", "r²SCAN relaxation in a fixed cell, 6 runs (spin-polarised, cell with vacuum): from 51 s (48 atoms, 18 k-points, 5 steps) to 1.8 min (72 atoms, 12 k-points, 4 steps) on 16 vCPUs, summing to 7.5 min.", "r²SCAN single point, 11 runs (spin-polarised): from 17 s (24 atoms, 80 k-points) to 1.9 min (72 atoms, 16 k-points, cell with vacuum) on 16 vCPUs, summing to 11 min.", "r²SCAN single point (24 atoms, 10 k-points, spin-polarised, cell with vacuum): 61 s on 4 vCPUs (Intel Xeon).", "r²SCAN single point with band energies, 4 runs (spin-polarised): from 29 s (24 atoms, 48 k-points, bands at 1 k-point) to 14 min (48 atoms, 32 k-points, bands at 26 k-points, cell with vacuum) on 16 vCPUs (Intel Xeon), summing to 21 min.", "r²SCAN single point with band energies (24 atoms, 18 k-points, bands at 1 k-point, spin-polarised): 26 s on 4 vCPUs (Intel Xeon).", "HSE06 single point with band energies (24 atoms, 18 k-points, bands at 3 k-points, spin-polarised): 92 s on 16 vCPUs (Intel Xeon).", "HSE06 single point, 3 runs (spin-polarised, cell with vacuum): from 1.9 min (24 atoms, 10 k-points) to 30 min (48 atoms, 10 k-points) on 16 vCPUs (Intel Xeon), summing to 38 min.", "Together these used 23 vCPU-hours.", "These runs were for 3 cuts of its faces together."]}}